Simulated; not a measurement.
{"formula": "BiTeSe", "space_group": "C2/m", "property": "electronic permittivity and Born charges", "method": {"name": "HSE06 perturbation theory, with the ions held, on the structure from r²SCAN+rVV10", "program": "dft", "known_error": "In our tests of HSE06 on 19 crystals without moments, the electronic permittivity was typically 2% from the measured one, and at worst 35% too low."}, "notes": ["The structure's stability wasn't tested in HSE06.", "The remaining notes are on the crystal's structure and ground state.", "The ground state's two gaps alone don't show whether spin–orbit coupling has inverted the bands.", "Without spin–orbit coupling, the gap in r²SCAN+rVV10 of a compound of Pb, Bi or Po can be far wider than the real one, as it is in PbTe and Bi₂Te₃.", "With spin–orbit coupling a gap in r²SCAN+rVV10 is usually too narrow, unless the bands are inverted, so it needn't be nearer the real one than the gap without."], "caution": "Some of these results are doubtful; see the notes after them.", "structure": {"cell": {"a": 11.314, "b": 4.32, "c": 9.125, "beta": 123.33}, "sites": [["Bi", "4i", 0.2113, 0, 0.1636], ["Te", "4i", 0.1356, 0, 0.5383], ["Se", "4i", 0.4224, 0, 0.111]], "relaxed_in": "r²SCAN+rVV10", "starting_structure": "a calculated one from the Alexandria database"}, "values": {"electronic_permittivity": null, "refractive_index": null, "principal_refractive_indices": null, "birefringence": null, "reflectance_below_the_gap": null, "electronic_polarisability_Å3_per_formula_unit": null, "electronic_permittivity_tensor": null, "born_charges_e": null}, "ground_state": {"method": "r²SCAN+rVV10", "program": "dft", "energy_above_hull_meV_per_atom": 43, "magnetic_order": "none"}, "notes_on_the_results": {"notes": ["The numbers that follow are only as calculated, and are too unsure to count as results. The response to a field didn't converge with the k-points of our usual mesh, and no finer one was run.", "Electronic permittivity ε∞, with the ions held: 17.96 along b, and from 11.47 to 14.17 in the plane of a and c, with a mean of 14.53. Well below the gap and above the vibrations, the mean gives a refractive index of 3.812, and the birefringence is 0.852. Light that passes straight through the layers has indices of 3.748 and 4.238, which differ by 0.490.", "Born charges in e, as means over directions: Bi +5.21 (principal values +3.00, +5.33 and +7.29), Te −1.83 (principal values −2.91, −2.24 and −0.34), Se −3.38 (principal values −4.38, −3.21 and −2.54).", "Where the gap without exact exchange is narrow or closed, as it is here, HSE06's electronic permittivity can be far off.", "Spin–orbit coupling more than halves the gap in r²SCAN+rVV10, so these values, which leave it out, may be far off."]}, "run_times": {"this_property": ["HSE06 single point (6 atoms, 48 k-points): 15 s on 16 vCPUs (Intel Xeon).", "HSE06 DFPT permittivity and Born charges with their ground state (6 atoms, 48 k-points): 15 min on 16 vCPUs (AMD EPYC).", "Together these used 4.0 vCPU-hours."]}}